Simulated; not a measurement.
{"formula": "Y3CrGa3Ge2", "space_group": "P-62m", "property": "altermagnetism and spin splitting", "method": {"name": "r²SCAN", "program": "dft", "known_error": "Its classing of a given order agreed with a second analysis for all 137 antiferromagnets in our tests, so it is as sure as the calculated order and structure."}, "notes": ["The remaining notes are on the crystal's structure and ground state.", "r²SCAN puts the magnetic metals Cr, Fe and Co too low in energy beside many of their compounds, so one that has been made can seem unstable, most of all where that element is among its competing phases.", "r²SCAN can give a metal moments that are too large, or that the real one lacks, and can choose the wrong order."], "values": {"is_altermagnet": false, "largest_spin_moment_within_a_sphere_μB": 3.2}, "structure": {"cell": {"a": 7.02, "c": 4.202}, "sites": [["Y", "3f", 0.413, 0, 0], ["Cr", "1a", 0, 0, 0], ["Ga", "3g", 0.7615, 0, 0.5], ["Ge", "2d", "1/3", "2/3", 0.5]], "relaxed_in": "r²SCAN", "starting_structure": "a calculated one from the Alexandria database"}, "ground_state": {"method": "r²SCAN", "program": "dft", "energy_above_hull_meV_per_atom": 43, "magnetic_order": "antiferromagnetic"}, "notes_on_the_results": {"notes": ["In the calculated order, spins are opposed in all of the Cr–Cr pairs at 4.20 Å. The real crystal's pattern can be another.", "It isn't an altermagnet, since a translation takes one spin's atoms to the other's, which makes the two spins' bands the same at every k-point. None of the orders that were searched is one."]}}